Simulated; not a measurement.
{"formula": "C21H34O4SSi", "space_group": "P1", "property": "Bader charges", "method": {"name": "r²SCAN+rVV10, with Bader's analysis of the density", "program": "our DFT code", "known_error": "In our tests on over 100 crystals, our DFT code's and VASP's mean charges of an element differed by 0.01 e in the median, and by about 0.3 e at most, in perchlorates, where our DFT code's match a calculation with all the electrons."}, "notes": ["Sites are numbered by element in the order of the structure's list, and are given only where an element's atoms differ by 0.05 e or more.", "A Bader charge is not an oxidation state: in a salt it's usually smaller, and in an alloy it also counts how the atoms share the space.", "Our own script averages the atoms' charges, and gives any maximum of the density on a bond between two like atoms of a non-metal or metalloid to those atoms.", "The remaining notes are on the crystal's structure and ground state.", "In a crystal of molecules, the gap in r²SCAN+rVV10 was typically 35 to 45% narrower than by G₀W₀ in our tests."], "values": {"mean_charges_e": {"H": 0.04, "Si": 3.01, "C": -0.08, "O": -1.33, "S": 2.58}, "charges_of_unlike_sites_e": {"H1": 0.01, "H2": 0.0, "H3": 0.0, "H4": 0.07, "H5": 0.02, "H6": 0.0, "H7": 0.05, "H8": 0.01, "H9": 0.08, "H10": 0.02, "H11": 0.0, "H12": 0.02, "H13": 0.11, "H14": 0.01, "H15": -0.01, "H16": -0.01, "H17": 0.04, "H18": 0.03, "H19": 0.07, "H20": 0.02, "H21": 0.08, "H22": -0.01, "H23": -0.01, "H24": 0.01, "H25": 0.03, "H26": 0.59, "H27": 0.02, "H28": 0.02, "H29": 0.09, "H30": 0.01, "H31": 0.01, "H32": 0.05, "H33": 0.03, "H34": 0.01, "C1": -0.02, "C2": -0.01, "C3": -0.03, "C4": -0.23, "C5": -0.81, "C6": 0.53, "C7": -0.03, "C8": -0.63, "C9": -0.03, "C10": 0.06, "C11": -0.03, "C12": -0.02, "C13": 0.54, "C14": -0.79, "C15": -0.03, "C16": -0.01, "C17": -0.03, "C18": -0.22, "C19": 0.07, "C20": 0.0, "C21": -0.02, "O1": -1.38, "O2": -1.41, "O3": -1.15, "O4": -1.38}, "mean_basin_volumes_Å3": {"H": 6.7, "Si": 4.1, "C": 10.0, "O": 16.4, "S": 7.0}}, "structure": {"cell": {"a": 6.208, "b": 7.621, "c": 11.983, "alpha": 88.48, "beta": 86.33, "gamma": 68.11}, "sites": [["H", "1a", 0, 0, 0], ["H", "1a", 0.0051, 0.0814, 0.8602], ["H", "1a", 0.0774, 0.1971, 0.9695], ["H", "1a", 0.1797, 0.4003, 0.2394], ["H", "1a", 0.1802, 1.0141, 0.5987], ["H", "1a", 0.191, 0.5068, 0.7293], ["H", "1a", 0.1773, 0.6225, 0.0386], ["H", "1a", 0.1982, 0.4589, 0.9329], ["H", "1a", 0.2369, 0.0775, 0.3132], ["H", "1a", 0.2193, 0.3925, 0.4889], ["H", "1a", 0.3646, 0.2397, 0.5961], ["H", "1a", 0.3818, 0.8373, 0.097], ["H", "1a", 0.3936, 0.6615, 0.3314], ["H", "1a", 0.4045, 0.0421, 0.7567], ["H", "1a", 0.4412, 0.0431, 0.067], ["H", "1a", 0.4514, 0.1649, 0.8706], ["H", "1a", 0.4894, 0.7538, 0.5532], ["H", "1a", 0.5242, 0.2703, 0.4744], ["H", "1a", 0.4988, 0.4702, 0.1448], ["H", "1a", 0.573, 0.4423, 0.6402], ["H", "1a", 0.5513, 0.1506, 0.2223], ["H", "1a", 0.6493, 0.8208, 0.0264], ["H", "1a", 0.661, 0.9432, 0.8308], ["H", "1a", 0.6655, 0.377, 0.8328], ["H", "1a", 0.7352, 0.483, 0.9462], ["H", "1a", 0.7491, 0.6064, 0.4033], ["H", "1a", 0.7913, 0.5481, 0.808], ["H", "1a", 0.7703, 0.9315, 0.5195], ["H", "1a", 0.8177, 0.5904, 0.1531], ["H", "1a", 0.8599, 0.7819, 0.6948], ["H", "1a", 0.8965, 0.0984, 0.6615], ["H", "1a", 0.9259, 0.616, 0.5868], ["H", "1a", 0.9461, 0.1686, 0.5233], ["H", "1a", 0.9855, 0.6896, 0.9302], ["Si", "1a", 0.3682, 0.6955, 0.8654], ["C", "1a", 0.0449, 0.3432, 0.2342], ["C", "1a", 0.076, 0.1646, 0.2765], ["C", "1a", 0.0932, 0.0585, 0.9385], ["C", "1a", 0.0935, 0.8083, 0.4299], ["C", "1a", 0.1652, 0.6073, 0.9492], ["C", "1a", 0.2182, 0.6141, 0.6727], ["C", "1a", 0.3199, 0.7035, 0.4156], ["C", "1a", 0.3505, 0.9301, 0.9217], ["C", "1a", 0.379, 0.3427, 0.5339], ["C", "1a", 0.4203, 0.5036, 0.5903], ["C", "1a", 0.4626, 0.9041, 0.0344], ["C", "1a", 0.4738, 0.0246, 0.8396], ["C", "1a", 0.4866, 0.6324, 0.5064], ["C", "1a", 0.6676, 0.5106, 0.8629], ["C", "1a", 0.66, 0.3842, 0.1814], ["C", "1a", 0.6871, 0.207, 0.225], ["C", "1a", 0.8388, 0.4516, 0.1858], ["C", "1a", 0.8958, 0.0988, 0.2709], ["C", "1a", 0.954, 0.8806, 0.5384], ["C", "1a", 0.9828, 0.72, 0.6239], ["C", "1a", 0.998, 0.0508, 0.5825], ["O", "1a", 0.0925, 0.7468, 0.2155], ["O", "1a", 0.282, 0.7418, 0.7357], ["O", "1a", 0.713, 0.526, 0.4595], ["O", "1a", 0.7171, 0.8465, 0.3282], ["S", "1a", 0.9433, 0.8611, 0.3055]], "relaxed_in": "r²SCAN+rVV10", "starting_structure": "a measured one from the Crystallography Open Database"}, "ground_state": {"method": "r²SCAN+rVV10", "program": "our DFT code", "energy_above_hull_meV_per_atom": 177, "magnetic_order": "none"}, "notes_on_the_results": {"notes": ["The remaining notes are on the crystal's structure and ground state.", "Its volume ends 6% smaller than in the measured structure from which it began. The calculation leaves out thermal and zero-point expansion."]}, "run_times": {"this_property": ["Our DFT code, r²SCAN+rVV10 single point with Bader charges (61 atoms, 90 k-points): 52 s on 16 vCPUs (AMD EPYC)."]}}